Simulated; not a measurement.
{"formula": "VCl3", "space_group": "R-3", "property": "relaxed structure and ground state", "method": {"name": "r²SCAN0", "program": "dft", "in_general": "The crystal is relaxed with density functional theory in a plane-wave PAW code, using r²SCAN0, a hybrid of r²SCAN with a quarter of exact exchange, with spin. DFT starts from a learned potential's guess (PET-MAD or PET-OMat) where that lies near the starting structure, and from the starting structure too where the guess goes far. A few collinear magnetic orders are tried wherever a moment survives, and the relaxation keeps the starting symmetry unless such an order lowers it. All this is at 0 K, for perfectly ordered crystals, without zero-point energy, spin–orbit coupling, a Hubbard U or long-range dispersion forces. Here r²SCAN relaxes each crystal first and searches its magnetic orders. r²SCAN0 then relaxes it again on a coarser k-mesh, and its energy is corrected to the usual mesh by the change that r²SCAN shows between the two. In HSE06, where we tested it, that leaves an error of about 2 meV per atom in an insulator, and up to 20 in a metal. Where both functionals give a crystal no moments and a gap of over 0.15 eV, and r²SCAN shows that the coarser mesh displaces its structure, that is corrected in the same way."}, "structure": {"cell": {"a": 6.106, "c": 18.336}, "sites": [["V", "6c", 0, 0, 0.1666], ["Cl", "18f", 0.0002, 0.3634, 0.4255]], "relaxed_in": "r²SCAN0", "starting_structure": "a measured one from the Crystallography Open Database", "before_relaxation": {"space_group": "R-3", "cell": {"a": 6.012, "c": 17.34}, "sites": [["V", "6c", 0, 0, 0.1667], ["Cl", "18f", 0, 0.3333, 0.422]]}}, "values": {"volume_Å3_per_atom": 24.67, "density_g_per_cm3": 2.65, "formation_energy_eV_per_atom": -1.951, "band_gap_eV": 3.82, "least_direct_gap_eV": 3.82, "magnetic_order": "ferromagnetic", "net_spin_moment_μB_per_formula_unit": 2.0, "largest_atomic_spin_moment_μB": 1.76}, "measured": ["Measured at an unlisted temperature: a = 6.012 Å and c = 17.340 Å (Klemm and Krose, Zeitschrift für anorganische und allgemeine Chemie 253, 218, 1947; COD 1536707). Cells that old were often given in kX units, and so may be 0.2% too short. The relaxed volume is 9.1% larger. In the measured cell, the relaxed fractional coordinates put every atom within 0.19 Å of its measured place."], "notes_on_the_results": {"notes": ["Relaxed VCl₃: space group R-3, 8 atoms in the primitive cell, 24.67 Å³ per atom, 2.65 g/cm³", "Neighbours: V has 6 Cl at 2.38 Å [VCl₆ octahedron, angles 85 to 95°]. Cl has 2 V at 2.38 Å (95° apart). The shortest V–V distance is 3.53 Å.", "The strongest bonds, judged by their lengths, form layers, and the shortest contact between those is Cl–Cl at 3.90 Å.", "DFT ends in this structure both from the starting structure and from a learned potential's guess. Those two relaxations were in r²SCAN, from whose result r²SCAN0 went on.", "Formation energy: −1.951 eV per atom, from bcc V (space group Im-3m, ferromagnetic in the lowest state that our search found in r²SCAN0, unlike the real metal) and Cl₂ molecules.", "Magnetism: ferromagnetic, with a net moment of 2.00 μB per formula unit (μ₀M = 0.236 T). The moments within atomic spheres, whose radii are about 0.4 of each atom's shortest bond and so grow with it, are V 1.76 μB. r²SCAN searched the magnetic orders from 11 collinear starts, and its best with opposed spins was then relaxed in r²SCAN0 too. In r²SCAN0 that lies 1.4 meV per V above parallel spins. r²SCAN favours opposed spins, so an order that wasn't run in r²SCAN0 may lie lower than either. So that difference isn't given as the energy between orders. In r²SCAN itself, the best order with opposed spins lies 1.6 meV per V below parallel spins.", "This order strains the crystal by up to 1.1% and shifts atoms by up to 0.02 Å, which is averaged out in the structure above. Before that averaging, V has 6 Cl (2 at 2.35, 2 at 2.39 and 2 at 2.41 Å).", "r²SCAN had relaxed the crystal to 24.48 Å³ per atom.", "Band gap (r²SCAN0): 3.82 eV, direct, at the zone-boundary point k = (0.5, 0, 0.5). Both edges belong to the majority spin. On this structure r²SCAN's gap is 0.57 eV, from the zone-boundary point k = (0.5, 0, 0.5) to Γ, and its least direct gap within one spin is 0.63 eV. Here k is in the reciprocal axes of the conventional cell."]}, "run_times": {"this_calculation": ["r²SCAN single point, 5 runs (spin-polarised): from 13 s (8 atoms, 4×4×4 k-mesh) to 35 s (16 atoms, 50 k-points, light settings) on 4 vCPUs (Intel Xeon), summing to 1.9 min.", "r²SCAN relaxation, 21 runs (spin-polarised): from 5 s (8 atoms, 200 k-points, 2 steps) to 2.7 min (32 atoms, 30 k-points, 14 steps) on 16 vCPUs, summing to 14 min.", "r²SCAN single point, 11 runs: from 4 s (8 atoms, 100 k-points, light settings) to 27 s (8 atoms, 6×6×6 k-mesh, spin-polarised) on 4 vCPUs (Intel Xeon), summing to 1.8 min.", "r²SCAN single point, 24 runs (spin-polarised): from 5 s (16 atoms, 32 k-points, light settings) to 35 s (32 atoms, 32 k-points, light settings) on 16 vCPUs, summing to 4.8 min.", "r²SCAN0 single point, 2 runs (16 atoms, 32 k-points, spin-polarised): 1.8 to 2.2 min each on 32 vCPUs.", "r²SCAN0 single point (8 atoms, 48 k-points, spin-polarised): 69 s on 16 vCPUs (Intel Xeon).", "PBEsol+U single point, 4 runs (16 atoms, 8 k-points, spin-polarised): 8 to 14 s each on 4 vCPUs (Intel Xeon), summing to 46 s.", "PBEsol+U search for the lowest filling of the orbitals, 2 runs (16 atoms, 8 k-points, spin-polarised, light settings): 58 to 91 s each on 4 vCPUs (Intel Xeon).", "r²SCAN0 single point, 2 runs (16 atoms, 32 k-points, spin-polarised): 8.0 to 15 min each on 32 vCPUs (Intel Xeon).", "r²SCAN0 relaxation, 2 runs (16 atoms, 32 k-points, spin-polarised): 5.6 min (8 steps) and 5.6 min (6 steps) on 32 vCPUs (Intel Xeon).", "r²SCAN single point with band energies, 2 runs (8 atoms, 210 k-points, spin-polarised): 19 s (bands at 30 k-points) and 28 s (bands at 374 k-points) on 16 vCPUs (Intel Xeon).", "r²SCAN0 single point with band energies (8 atoms, 48 k-points, bands at 4 k-points, spin-polarised): 54 s on 16 vCPUs (Intel Xeon).", "Together these used 27 vCPU-hours."]}}